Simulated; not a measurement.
{"formula": "CaV2O4", "space_group": "P1", "property": "magnetic ground state among collinear orders", "method": {"name": "r²SCAN+U (U = 1 eV on V)", "program": "dft", "known_error": "On oxides and halides with a U in our tests, it told rightly whether a magnet has a net moment or is an antiferromagnet in 158 of 184, missed measured ordered moments by 0.3 μB on average, and gave an order to 10 of 11 that really have none. Its competing phases and elements may have used any of our builds. Put on one zero, their energies agreed within 0.13 meV per atom in nine of ten, but about one magnetic run in fifty ended in another state."}, "notes": ["The moments are spins alone, and a site's is that within a sphere whose radius is about 0.4 of its atom's shortest bond.", "A label such as V9 counts that element's sites, in the structure's order.", "In our tests on oxides, the gap in r²SCAN with a U missed measured ones by 0.5 eV on average, and was about as often too wide as too narrow.", "With a U, an order of the d orbitals can distort a crystal far more than it really does."], "caution": "Some of these results are doubtful; see the notes after them.", "values": {"magnetic_order": "antiferromagnetic", "kind_of_order_is_decided_in_this_method": false, "net_moment_μB_per_formula_unit": 0.0, "site_moments_μB": {"V9": [1.5, -1.5], "V5": [1.5, -1.5], "V4": [1.52, -1.52], "V11": [1.52, -1.52], "V10": [1.52, -1.52], "V3": [1.52, -1.52], "V7": [1.51, -1.51], "V6": [1.49, -1.49], "V12": [1.51, -1.51], "V2": [1.5, -1.5], "V1": [1.52, -1.52], "V8": [1.49, -1.49], "O24": [0.05, -0.05], "O16": [0.05, -0.05]}, "list_of_orders": [{"order": "the ground state's order (spins opposed in none of the V–V pairs at 3.01 Å, 1/5 at 3.05 Å, 3/4 at 3.08 Å and half at 3.13 Å)", "energy_meV_per_magnetic_atom": -4.5}, {"order": "spins opposed in 1/3 of the V–V pairs at 3.01 Å, 2/5 at 3.05 Å, 1/4 at 3.08 Å and all at 3.13 Å", "energy_meV_per_magnetic_atom": -4.2}, {"order": "spins opposed in 1/3 of the V–V pairs at 3.01 Å, 2/5 at 3.05 Å, all at 3.08 Å and all at 3.13 Å", "energy_meV_per_magnetic_atom": -4.0}, {"order": "spins opposed in 1/3 of the V–V pairs at 3.01 Å, 3/5 at 3.05 Å, 1/4 at 3.08 Å and half at 3.13 Å", "energy_meV_per_magnetic_atom": -3.8}, {"order": "parallel spins", "energy_meV_per_magnetic_atom": 0}]}, "structure": {"cell": {"a": 6.159, "b": 6.165, "c": 15.444, "alpha": 89.7, "beta": 89.63, "gamma": 60.13}, "sites": [["Ca", "1a", 0, 0, 0], ["Ca", "1a", 0.0004, 0.9998, 0.372], ["Ca", "1a", 0.3346, 0.3338, 0.4211], ["Ca", "1a", 0.6653, 0.6649, 0.7128], ["Ca", "1a", 0.6694, 0.6696, 0.0881], ["Ca", "1a", 0.9986, 0.9992, 0.7532], ["V", "1a", 0.1705, 0.1747, 0.2072], ["V", "1a", 0.1764, 0.6583, 0.2068], ["V", "1a", 0.3249, 0.8362, 0.5419], ["V", "1a", 0.3329, 0.3322, 0.6635], ["V", "1a", 0.335, 0.3338, 0.041], ["V", "1a", 0.4972, 0.4974, 0.8791], ["V", "1a", 0.4979, 0.9939, 0.8792], ["V", "1a", 0.6592, 0.1724, 0.2066], ["V", "1a", 0.6681, 0.667, 0.3307], ["V", "1a", 0.8346, 0.834, 0.5422], ["V", "1a", 0.8374, 0.3238, 0.542], ["V", "1a", 0.9936, 0.4992, 0.8793], ["O", "1a", 0.0014, 0.0009, 0.1474], ["O", "1a", 0.0559, 0.4883, 0.1302], ["O", "1a", 0.1456, 0.7054, 0.476], ["O", "1a", 0.148, 0.1459, 0.4757], ["O", "1a", 0.188, 0.6115, 0.9561], ["O", "1a", 0.1894, 0.1921, 0.9512], ["O", "1a", 0.3315, 0.3312, 0.7883], ["O", "1a", 0.3345, 0.3336, 0.2746], ["O", "1a", 0.3379, 0.8242, 0.279], ["O", "1a", 0.3621, 0.8128, 0.8162], ["O", "1a", 0.4614, 0.0564, 0.1296], ["O", "1a", 0.4915, 0.4634, 0.1321], ["O", "1a", 0.502, 0.9914, 0.615], ["O", "1a", 0.5042, 0.5036, 0.6134], ["O", "1a", 0.6111, 0.1863, 0.9561], ["O", "1a", 0.6616, 0.6629, 0.9485], ["O", "1a", 0.6665, 0.6644, 0.4573], ["O", "1a", 0.7061, 0.145, 0.4762], ["O", "1a", 0.8132, 0.3626, 0.8162], ["O", "1a", 0.8157, 0.8163, 0.8159], ["O", "1a", 0.8246, 0.841, 0.2793], ["O", "1a", 0.8428, 0.3366, 0.2793], ["O", "1a", 0.9922, 0.5014, 0.6149], ["O", "1a", 0.9978, 0.9973, 0.6115]], "relaxed_in": "r²SCAN+U (U = 1 eV on V)", "starting_structure": "a calculated one from the Materials Project"}, "ground_state": {"method": "r²SCAN+U", "program": "dft", "energy_above_hull_meV_per_atom": 107}, "notes_on_the_results": {"notes": ["By their coarse meshes of k-points, the list's energies can be several meV off.", "The crystal's relaxation began in space group P3m1 with 42 atoms in the primitive cell, and didn't keep that symmetry.", "The crystal lies 107 meV per atom above another structure of this formula, one from the Materials Project in space group P2_1/c.", "The magnetic order is undecided, since the lowest states are too close to rank with confidence. One of them has a net moment of 1.3 μB per formula unit, and the values are for another. Spins are parallel out to 3.01 Å, and opposed in all of the V5–V6 pairs at 3.03 Å and in none of the V12–V7 pairs at 3.06 Å.", "This is the lowest state found from 63 collinear starts. The list's distances and energies, per V, are from rougher runs with fewer k-points, on the structure to which parallel spins first relaxed. With the two compared states relaxed and with the full k-points, this state lies 5.9 meV per V below parallel spins. The list leaves out further states, from −3.7 up.", "Parallel spins gain 9.2 meV per V by a distortion that changes the crystal's symmetry, to which an opposed order led, and the comparison allows for that.", "The electrons with a U may settle in several states, and this is the lowest that a search found in this cell. The orbitals with a U have less symmetry than the starting structure, and the atoms were free to follow."]}}